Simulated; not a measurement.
{"step": "CH2C(CH2)OH* → CH2C(CH2)O* + H*", "face": "Ir(111)", "about": "Part of a network of reactions for the thermal atomic layer deposition of Ir on itself. The slab was cut from the crystal at rev-vdW-DF2's lattice (a = 3.859 Å), and is 11.1 Å thick, with its lowest 67% of atoms held. In rev-vdW-DF2's tests of this slab with Cl, CO and an adatom, a finer k-mesh than the energies' moved an energy of adsorption by up to 0.02 eV (1.0%), a wider cell (where the site was the same) by 0.05 eV (2.3%), and more held layers by 0.06 eV (2.9%), where the percentages are of those energies' mean size.", "method": "Plane-wave PAW DFT in our DFT code. rev-vdW-DF2 made the structures and vibrations, from starts that learned potentials proposed, and r²SCAN+rVV10, optB88-vdW and RPBE are single points on those structures. optB88-vdW is close kin to rev-vdW-DF2, so their agreement shows little, and RPBE has no dispersion, so it binds large fragments too weakly. A star marks what is adsorbed. Each fragment is alone in its cell on a clean face, where a film that grows is crowded and rough. Energies are electronic, with no zero-point energy unless they say so. The slab is Ir96, with its lowest 64 atoms held, in a cell of 1.03 nm² by 27.5 Å, with a dipole correction. Its k-mesh is 2×2 shifted for structures and 3×3 shifted for energies, which are extrapolated from a Gaussian smearing of 0.2 eV. Each energy had a search for lower electronic states. rev-vdW-DF2's also tested for a magnet, and the other methods have spin only where it found one. Wavenumbers are with the slab held still, so by the reduced mass the stretch of a bond to one of its atoms is too low, by up to about half where that atom is much the lighter. Reactants and products are each at their lowest found, and apart, from runs that aren't among those timed here. Atoms count as bonded within 1.22 times the sum of their covalent radii plus 0.1 Å, and hollows of different stacking aren't told apart.", "search": "The learned potential PET-MAD began 18 scans and 40 guesses with the bonds half made, and refined the lowest, which it also tried at 24 other places. Another learned potential climbed from 32 copies of the lowest tops. DFT tried 2 of the lowest paths, and a lower one may exist. Moves between sites and conformers are taken to be faster than the step. One calculator jumped between all these structures, which is the likely cause of any warning on its trajectory's energy.", "known_errors": ["Against 15 barriers of small molecules on Ru, Rh, Ir and NiAl, derived from measurements (three are those of functionals that match molecular beams, one of them RPBE), the mean absolute error was 0.41 eV (46% of the mean size) in rev-vdW-DF2, 0.50 (55%) in r²SCAN+rVV10, 0.35 (39%) in optB88-vdW and 0.16 (18%) in RPBE. On average rev-vdW-DF2 put the 7 from the gas 0.56 eV (77%) too low, the 5 splittings on the surface 0.29 eV (31%) too low and the 3 recombinations 0.28 eV (22%) too high. In rev-vdW-DF2, 29 differences between them of over 0.2 eV (0.87 on average) were 58% off, and 86% had the right sign. So rev-vdW-DF2 missed our pass mark (0.2 eV and 25%, with differences under 50% off and 85% right in sign). RPBE met it. Trends between faces are barely tested. No measured case had a halogen, a precursor or a large ligand, or was on Mo or a silicide.", "A random 162 steps were searched again on PET-MAD alone, about three times as hard and from another seed. In rev-vdW-DF2 its top was over 0.1 eV lower (about 14% of a typical barrier) in 24, and that much higher in 11. Only 10 of the lower ones were converged saddles that lead to the products, and those were at most 0.5 eV lower.", "As a test of the program alone, VASP made r²SCAN+rVV10 single points on the same structures for 1099 steps of smaller fragments without spin. Its barriers differed from our DFT code's by a mean 0.004 eV (0.6% of their mean size), and by at most 0.03."], "outcome": "The top is a saddle that was converged on DFT's forces, with a negative curvature along its mode. DFT relaxations from its two sides gave the structures before and after it. Those could stop at 0.05 eV/Å, so either may be a shelf and no true minimum.", "top_above_the_reactants_eV": {"rev-vdW-DF2": 0.41, "r²SCAN+rVV10": 0.41, "optB88-vdW": 0.48, "RPBE": 0.58, "range": "0.17 eV, 36% of their mean size (0.07 eV without RPBE)"}, "reaction_energy_eV": {"rev-vdW-DF2": -0.4, "r²SCAN+rVV10": -0.53, "optB88-vdW": -0.38, "RPBE": -0.28, "range": "0.25 eV, 63% of their mean size (0.15 eV without RPBE)", "signs": "agree"}, "rates": {"about": "By transition-state theory, at kT/h over the highest in free energy of the top and the two sides, with no tunnelling, diffusion or count of equivalent paths. Where two fragments meet, a constant is per site, and is to be multiplied by both coverages. The adsorbate's atoms vibrate harmonically on a rigid slab, with imaginary modes and those under 50 cm⁻¹ raised to that, which understates the entropy of what is loosely bound.", "°C": [200, 300, 400], "forward": {"rev-vdW-DF2_zero_point_change_to_the_top_eV": -0.18, "rev-vdW-DF2_prefactor_over_the_top_at_300_°C_per_s": "1.5e+12", "log10_rate_constant_per_s": {"rev-vdW-DF2": [9.7, 10.1, 10.5], "r²SCAN+rVV10": [9.7, 10.2, 10.5], "optB88-vdW": [9.0, 9.6, 10.0], "RPBE": [7.9, 8.7, 9.3], "range": [1.8, 1.5, 1.2], "range_without_RPBE": [0.7, 0.6, 0.5]}}, "backward": {"rev-vdW-DF2_zero_point_change_to_the_top_eV": -0.06, "rev-vdW-DF2_prefactor_over_the_top_at_300_°C_per_s": "5.3e+12", "log10_rate_constant_per_s": {"rev-vdW-DF2": [4.7, 6.1, 7.1], "r²SCAN+rVV10": [3.3, 5.0, 6.2], "optB88-vdW": [4.2, 5.7, 6.8], "RPBE": [4.2, 5.7, 6.8], "range": [1.4, 1.1, 0.9], "range_without_RPBE": [1.4, 1.1, 0.9]}}}, "in_rev-vdW-DF2": {"apart": {"CH2C(CH2)OH*": "C to 1 Ir (×2)", "CH2C(CH2)O*": "C to 1 Ir (×2); O to 1 Ir", "H*": "H to 1 Ir"}, "along_the_path": {"before": {"eV_against_the_top_on_the_structures_mesh": -0.43, "parting_O8–H9_Å": 0.99, "bonded": "C to 1 Ir (×2)"}, "top": {"eV_against_the_top_on_the_structures_mesh": 0.0, "parting_O8–H9_Å": 1.3, "bonded": "C to 1 Ir (×2); O to 1 Ir; H to 1 Ir"}, "after": {"eV_against_the_top_on_the_structures_mesh": -0.76, "parting_O8–H9_Å": 2.87, "bonded": "C to 1 Ir (×2); O to 1 Ir; H to 1 Ir"}}, "at_the_top": {"bonds_to_the_slab_Å": {"C1–Ir(s)": [2.17], "C5–Ir(s)": [2.15], "O8–Ir(s)": [2.24], "H9–Ir(s)": [1.89]}, "own_bonds_Å": {"C1–H2": 1.09, "C1–H3": 1.09, "C1–C4": 1.43, "C4–C5": 1.46, "C5–H6": 1.1, "C5–H7": 1.1, "C4–O8": 1.35}, "bader_charge_e": -0.14, "bader_charges_e": {"C1": -0.1, "H2": 0.06, "H3": 0.05, "C4": 0.55, "C5": -0.1, "H6": 0.04, "H7": 0.06, "O8": -1.0, "H9": 0.3}, "work_function_eV": {"clean": 5.75, "with_it": 5.09}, "d_band_centre_of_the_bonded_atoms_when_clean_eV": -2.13, "largest_move_of_a_slab_atom_Å": 0.12, "wavenumbers_cm-1": "1288i 119 152 189 271 382 416 433 509 616 744 781 835 945 974 986 997 1012 1017 1280 1306 1414 1432 2993 3020 3067 3100", "structure_Å": "C1 0.00 0.00 2.26; H2 -0.92 -0.44 2.65; H3 0.19 1.02 2.61; C4 1.14 -0.86 2.21; C5 2.52 -0.38 2.21; H6 2.64 0.59 2.70; H7 3.23 -1.13 2.58; O8 0.95 -2.20 2.16; H9 -0.20 -2.42 1.58; Ir(s) -0.01 -0.05 0.09; Ir(s) 2.79 -0.11 0.10; Ir(s) 1.43 -2.53 0.00; Ir(s) -1.33 -2.51 0.06"}}, "run_times": ["a search for a fragment's poses with the learned potential PET-MAD (105 atoms): 584 s on 16 vCPUs (AMD EPYC).", "a search for a step's saddles with the learned potential PET-MAD (105 atoms): 1,575 s on 16 vCPUs (AMD EPYC).", "rev-vdW-DF2 search for a saddle and its ends in our DFT code, with the learned potential PET-MAD choosing the steps (105 atoms): 1,128 s on 16 vCPUs (AMD EPYC).", "rev-vdW-DF2 relaxation of a slab in our DFT code (96 atoms): 58 s on 16 vCPUs (AMD EPYC).", "rev-vdW-DF2 single point on a slab in our DFT code, with a search for lower electronic states, 3 runs (96 to 105 atoms): 30 to 717 s each on 16 vCPUs (AMD EPYC).", "r²SCAN+rVV10 single point on a slab in our DFT code, with a search for lower electronic states, 2 runs (96 to 105 atoms): 206 to 323 s each on 16 vCPUs (AMD EPYC).", "optB88-vdW single point on a slab in our DFT code, with a search for lower electronic states, 2 runs (96 to 105 atoms): 52 to 123 s each on 16 vCPUs (AMD EPYC).", "RPBE single point on a slab in our DFT code, with a search for lower electronic states, 2 runs (96 to 105 atoms): 39 to 136 s each on 16 vCPUs (AMD EPYC).", "searches for saddles and their ends with a learned potential, and not DFT (105 atoms): 14 s on one shared H100.", "rev-vdW-DF2 force constants of an adsorbate by finite differences in our DFT code, 2 runs (105 atoms): 820 to 1,169 s each on 16 vCPUs (AMD EPYC)."]}